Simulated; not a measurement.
{"formula": "GdPtGe2", "space_group": "Immm", "property": "electric field gradients and quadrupole couplings", "method": {"name": "r²SCAN", "program": "dft", "known_error": "These runs use the DFT code's usual PAW data, as the ground state did."}, "notes": ["The gradients are for atoms at rest. Vzz is the tensor's principal value of largest size. A coupling is the size of eQVzz/h, for the isotope's tabulated quadrupole moment Q (Stone, IAEA, INDC(NDS)-0833, 2021). A site's number counts its element's sites in the structure's order.", "Spin–orbit coupling is left out, which can move the gradients at and beside Gd and Pt. In our tests it moved some heavy elements' by next to nothing, and Bi's in Bi₂Se₃ by over half.", "The gradient at Gd1 and Gd2 is less sure than the known error says: in our tests on three metals, Gd's was 0.4 to 1.6 times the measured one.", "We haven't compared a gradient at Pt with measurement, so the known error doesn't cover it.", "The gradients are those of the magnetic state, whose order, uneven filling of the orbitals or slight distortion can give a site a gradient or an asymmetry that the structure's symmetry forbids. Where it makes a site's atoms differ, the largest is given. An NQR line leaves out the hyperfine field of that order, which would split it.", "The remaining notes are on the crystal's structure and ground state.", "r²SCAN can choose the wrong magnetic order in a metal."], "caution": "Some of these results are doubtful; see the notes after them.", "structure": {"cell": {"a": 4.356, "b": 8.728, "c": 16.454}, "sites": [["Gd", "4g", 0, 0.2392, 0], ["Gd", "4i", 0, 0, 0.2016], ["Pt", "8l", 0, 0.247, 0.3514], ["Ge", "4i", 0, 0, 0.4271], ["Ge", "4j", 0.5, 0, 0.074], ["Ge", "8l", 0, 0.3494, 0.2006]], "relaxed_in": "r²SCAN", "starting_structure": "a calculated one from the Open Quantum Materials Database"}, "values": {"sites": {"Gd1": {"Vzz_1e21_V_per_m2": 7.04, "asymmetry": 0.32, "isotope": "155Gd", "quadrupole_coupling_size_MHz": 216, "highest_NQR_line_MHz": 110}, "Gd2": {"Vzz_1e21_V_per_m2": -4.44, "asymmetry": 0.02, "isotope": "155Gd", "quadrupole_coupling_size_MHz": 136, "highest_NQR_line_MHz": 68.1}, "Pt": {"Vzz_1e21_V_per_m2": 7.35, "asymmetry": 0.93, "Vzz_axis": "towards a neighbouring Ge"}, "Ge1": {"Vzz_1e21_V_per_m2": -9.94, "asymmetry": 0.66, "isotope": "73Ge", "quadrupole_coupling_size_MHz": 47.1, "highest_NQR_line_MHz": 7.56}, "Ge2": {"Vzz_1e21_V_per_m2": 3.38, "asymmetry": 0.35, "isotope": "73Ge", "quadrupole_coupling_size_MHz": 16.0, "highest_NQR_line_MHz": 2.64}, "Ge3": {"Vzz_1e21_V_per_m2": 9.25, "asymmetry": 0.16, "isotope": "73Ge", "quadrupole_coupling_size_MHz": 43.8, "highest_NQR_line_MHz": 7.29}}}, "ground_state": {"method": "r²SCAN", "program": "dft", "energy_above_hull_meV_per_atom": 0, "magnetic_order": "antiferromagnetic", "kind_of_order_is_decided_in_this_method": false}, "notes_on_the_results": {"notes": ["At Pt, a coarser mesh of k-points changes the gradient by 16%.", "By Löwdin's projections in the DFT code, Pt's d orbitals hold 8.91 electrons, and dxy + dx²−y² − (dxz + dyz)/2 − dz² is +0.05, with z along the axis of Vzz. These counts move charge from anions to cations, so they compare only between sites with like neighbours, and to about 0.03 electron. A positive imbalance makes Vzz more positive, but uneven p orbitals, which aren't counted, often outweigh it.", "The gradient at Pt is what is left of large parts that cancel.", "At Gd1, Gd2, Ge1, Ge2 and Ge3, a coarser mesh of k-points may change the gradient by up to a quarter, or by 0.04 × 10²¹ V/m² where it is small.", "Where the asymmetry is near 1, Vzz's sign and axis say little.", "The remaining notes are on the crystal's structure and ground state.", "The magnetic order is undecided, since the lowest states are too close to rank with confidence."]}, "run_times": {"this_property": ["r²SCAN single point with electric field gradients (32 atoms, 180 k-points, spin-polarised): 5.6 min on 16 vCPUs (Intel Xeon).", "r²SCAN single point with electric field gradients on a coarser k-mesh as a check (32 atoms, 84 k-points, spin-polarised): 2.8 min on 16 vCPUs (Intel Xeon).", "r²SCAN single point (32 atoms, 144 k-points, spin-polarised): 4.7 min on 16 vCPUs (AMD EPYC).", "Together these used 3.5 vCPU-hours."]}}